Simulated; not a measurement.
{"formula": "NdB4", "space_group": "P4/mbm", "property": "relaxed structure and formation energy", "method": {"name": "r²SCAN", "program": "our DFT code", "known_error": "On compounds of trivalent lanthanides with 4f in the core in our tests, it missed measured volumes by 1.5% and five formation enthalpies by 0.1 eV per atom on average. Its competing phases and elements may have used one too. Put on one zero, their energies agreed within 0.13 meV per atom in nine of ten, but about one magnetic run in fifty ended in another state."}, "notes": ["A learned potential took the relaxation's first steps, and DFT finished it. No distortion of lower symmetry was looked for, except any that an order of spins or orbitals brings, so the crystal may be unstable against one.", "The hull is built from a list of measured and predicted phases of these elements, in the same method. Most of those were relaxed by a learned potential and then loosely by DFT, which in a few left the potential's cell as it was.", "The states at the Fermi level are averaged over about 0.1 eV.", "A label such as B1 counts that element's sites, in the structure's order.", "Our list of phases has no other structure of this formula, so none was compared.", "Nd is calculated as trivalent, with its 4f electrons held in the core, so their moment and levels are left out. Its PAW file is pslibrary's, regenerated with an added f projector that was set by agreement with VASP.", "Holding 4f in the core leaves false steps in formation energy from one lanthanide to the next. The energy above the hull mostly cancels these steps. A frozen 4f shell overstates the lanthanides' contraction. In our r²SCAN tests against measured cells, insulators' volumes were typically 2% too large with Pr or Nd and 1 to 2% too small with Dy to Tm, against 0.5% too large with Y, La or Lu."], "structure": {"cell": {"a": 7.239, "c": 4.12}, "sites": [["Nd", "4g", 0.1824, 0.6824, 0], ["B", "4e", 0, 0, 0.2051], ["B", "4h", 0.4117, 0.9117, 0.5], ["B", "8j", 0.0388, 0.1737, 0.5]], "relaxed_in": "r²SCAN", "before_relaxation": {"source": "a measured one from the Crystallography Open Database", "space_group": "P4/mbm", "cell": {"a": 7.178, "c": 4.1}, "sites": [["Nd", "4g", 0.1831, 0.6831, 0], ["B", "4e", 0, 0, 0.2053], ["B", "4h", 0.4114, 0.9114, 0.5], ["B", "8j", 0.0392, 0.1749, 0.5]]}}, "values": {"formation_energy_eV_per_atom": -0.63, "energy_above_hull_meV_per_atom": 0, "band_gap_eV": 0.0, "states_at_fermi_level_per_eV_per_atom": 0.09, "unenhanced_sommerfeld_coefficient_mJ_per_K2_per_mol_of_atoms": 0.21, "density_g_per_cm3": 5.77, "volume_Å3_per_atom": 10.8, "magnetic_order_without_4f_moments": "none", "dimensions_of_bonding": 3, "is_polar": false, "nearest_neighbours_Å": {"B–B": 1.69, "Nd–B": 2.78}, "neighbours": {"Nd": "18 B at 2.78 to 3.12 Å and 5 Nd (1 at 3.74 and 4 at 3.75 Å)", "B1": "5 B (1 at 1.69 and 4 at 1.77 Å) and 4 Nd at 2.78 Å", "B2": "3 B (2 at 1.76 and 1 at 1.81 Å) and 6 Nd (4 at 2.92 and 2 at 3.12 Å)", "B3": "5 B (1 at 1.76, 2 at 1.77 and 2 at 1.82 Å) and 4 Nd (2 at 2.81 and 2 at 2.88 Å)"}, "lowest_mixture_of_other_formulas": [{"formula": "NdB6", "space_group": "Pm-3m", "share_of_atoms": 0.6, "formation_energy_eV_per_atom": -0.543, "structure_is_from": "the Materials Project"}, {"formula": "Nd2B5", "space_group": "C2/c", "share_of_atoms": 0.4, "formation_energy_eV_per_atom": -0.579, "structure_is_from": "the Materials Project"}], "energy_above_that_mixture_meV_per_atom": -72}, "measured": ["Measured at an unlisted temperature: a = 7.178 Å and c = 4.100 Å (Journal of Alloys and Compounds 316, 4, 2001; COD 1511491). The relaxed volume is 2.2% larger. In the measured cell, the relaxed fractional coordinates put every atom within 0.01 Å of its measured place.", "The measured enthalpy of formation is −0.552 ± 0.016 eV per atom, at 298 K, taken here to be of the form with space group P4/mbm (quoted by Hanindriyo et al., arXiv:1811.06744, 2018).", "The measured magnetic order is antiferromagnetic, all-in-all-out in plane, with a spin-density wave out of plane, by neutron diffraction, on a single crystal, at low temperature (Brunt et al., arXiv:2611.06526, 2026). The calculation holds the 4f electrons of Nd in the core, and so leaves out their moments.", "The measured Néel temperature is 17 K, by resistivity, on a single crystal (Brunt et al., Scientific Reports, 2018). The calculation holds the 4f electrons of Nd in the core, and so leaves out their moments.", "A measured enthalpy of formation is usually for about 298 K, and from the elements in their standard states. It includes zero-point motion and the heat that the compound and its elements take up from 0 K, which a calculated formation energy leaves out.", "A real order can be non-collinear, or repeat over a longer distance than any of the few arrangements that are calculated.", "Measured: density 5.83 g/cm³ (tetragonal, theoretical density).", "Measured: density 5.824 g/cm³ (X-ray density).", "Measured: density 5.83 g/cm³ (tetragonal, theoretical density from lattice).", "Measured: formation enthalpy -266 kJ/mol, or -0.552 eV per atom (give or take 0.016, at 298 K).", "Measured: formation enthalpy -266 kJ/mol (give or take 0.016, at 298 K).", "Measured: volume 10.56 Å³/atom (diffraction)."], "notes_on_the_results": {"notes": ["The formation energy is relative to double hcp Nd and α-rhombohedral B.", "The relaxed crystal is itself among the listed phases, one from the Materials Project, and the Materials Project or the COD lists a sample in its space group.", "No moments survive from a start with parallel spins.", "Its electrons could fill whole bands, but these overlap the next by at least 0.74 eV."]}, "run_times": {"relaxation_and_ground_state": ["The learned potential PET-OMat, first guess at the structure, which DFT may not use (20 atoms): 8 s on 4 vCPUs (AMD EPYC).", "Our DFT code, r²SCAN single point, 3 runs (20 atoms): from 8 s (160 k-points, light settings) to 12 s (160 k-points, spin-polarised, light settings) on 4 vCPUs (AMD EPYC), summing to 32 s.", "Our DFT code, r²SCAN single point (20 atoms, 400 k-points): 9 s on 16 vCPUs (AMD EPYC).", "Our DFT code, r²SCAN relaxation (20 atoms, 180 k-points, 6 steps): 8 s on 16 vCPUs (AMD EPYC).", "Our DFT code, r²SCAN single point with band energies (20 atoms, 192 k-points, bands at 128 k-points): 7 s on 16 vCPUs (AMD EPYC).", "Together these used 9.1 vCPU-minutes."]}}